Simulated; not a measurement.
{"fragment": "Al(C2H5)Cp", "formula": "AlC7H10", "abbreviations": {"Cp": "cyclopentadienyl, C5H5"}, "face": "CoAl(110)", "about": "Part of a network of reactions for the thermal atomic layer deposition of CoAl on itself. The slab was cut from the crystal at rev-vdW-DF2's lattice (a = 2.839 Å), and is 6.2 Å thick, with its lowest 50% of atoms held and Al and Co outermost. It's the face that NiAl and RhAl have lowest in rev-vdW-DF2, and its surface energy is 5% above that of CoAl's own lowest, (210), at the middle of the film's range of chemical potentials. In rev-vdW-DF2's tests of this slab with Cl, CO and an adatom, a finer k-mesh than the energies' moved an energy of adsorption by up to 0.02 eV (0.8%), a wider cell (where the site was the same) by 0.006 eV (0.3%), and more held layers by 0.04 eV (1.9%), where the percentages are of those energies' mean size. The clean slab has no moment in rev-vdW-DF2, but r²SCAN+rVV10 has a magnetic state that is 41 meV an atom lower, which isn't used.", "method": "Plane-wave PAW DFT. rev-vdW-DF2 made the structures and vibrations, from starts that learned potentials proposed, and r²SCAN+rVV10, optB88-vdW and RPBE are single points on those structures. optB88-vdW is close kin to rev-vdW-DF2, so their agreement shows little, and RPBE has no dispersion, so it binds large fragments too weakly. A star marks what is adsorbed. Each fragment is alone in its cell on a clean face, where a film that grows is crowded and rough. Energies are electronic, with no zero-point energy unless they say so. The slab is Al32Co32, with its lowest 32 atoms held, in a cell of 0.91 nm² by 25 Å, with a dipole correction. Its k-mesh is 2×2 shifted for structures and 3×3 shifted for energies, which are extrapolated from a Gaussian smearing of 0.2 eV. Each energy had a search for lower electronic states. rev-vdW-DF2's also tested for a magnet, and the other methods have spin only where it found one. Free molecules and solids were relaxed in rev-vdW-DF2 too, in cells and meshes of their own, and each method has one cutoff for them and the slab. Atoms count as bonded within 1.22 times the sum of their covalent radii plus 0.1 Å, and hollows of different stacking aren't told apart. Wavenumbers are with the slab held still, so by the reduced mass the stretch of a bond to one of its atoms is too low, by up to about half where that atom is much the lighter.", "search": "The learned potential PET-MAD relaxed 112 starts, which were made by docking it at random sites. It then tried 96 changes to the lowest. Another learned potential relaxed 144 more starts. DFT relaxed 2 of the proposed structures.", "known_errors": ["Against 9 binding energies of H, O and small molecules on Ru, Rh and Ir, derived from measurements, the mean absolute error was 0.33 eV (29% of the mean size) in rev-vdW-DF2, 0.49 (43%) in r²SCAN+rVV10, 0.33 (29%) in optB88-vdW and 0.29 (25%) in RPBE. In rev-vdW-DF2, all of them were too strong. RPBE's error is mostly that of NH₃ and two alkanes, which it binds too weakly or not at all. In rev-vdW-DF2, 7 differences between them of over 0.2 eV (0.61 on average) were 25% off, and 100% had the right sign. So rev-vdW-DF2 missed our pass mark (0.2 eV and 25%, with differences under 50% off and 85% right in sign). Trends between faces are barely tested. No measured case had a halogen, a precursor or a large ligand, or was on Mo or a compound.", "In all 26 whole reactions that were checked against tabulated enthalpies (of metal halides, carbonyls and RuO₄), all four methods put the way from the gaseous precursor to the film too far uphill, by a mean 1.6 to 1.9 eV a molecule (47% to 57% of the mean size). Their spread doesn't show this error, and how it's shared among the steps is unknown.", "A random 75 early fragments were searched again, about three times as hard and from another seed. In rev-vdW-DF2 that found a state over 0.1 eV lower (3% of a mean formation energy) in 6 of them, by at most 0.8 eV. The larger ones among them had had about 50 to 65 starts on PET-MAD, where later ones have 112."], "first_starts_that_became_something_else_on_PET-MAD": {"Al(Cp)* + C2H5*": 2, "Al(cyclo[CCHCHCHCH])(C2H5)* + H*": 1}, "formation_energy_eV": {"reaction": "Al(solid) + 7 CH4(g) → Al(C2H5)(Cp)* + 9 H2(g)", "rev-vdW-DF2": 4.28, "r²SCAN+rVV10": 4.73, "optB88-vdW": 4.34, "RPBE": 6.74, "range": "2.46 eV, 49% of their mean size (0.45 eV without RPBE)", "signs": "agree"}, "in_rev-vdW-DF2": {"bonded": "Al to 2 Al and 2 Co; C to 1 Al and 1 Co (×2); C to 1 Co (×2); C to 1 Al", "bonds_to_the_slab_Å": {"Al1–Co(s)": [2.45, 2.45], "Al1–Al(s)": [2.55, 2.91], "C9–Co(s)": [2.08], "C9–Al(s)": [2.48], "C11–Co(s)": [2.09], "C11–Al(s)": [2.48], "C13–Co(s)": [2.07], "C15–Al(s)": [2.25], "C17–Co(s)": [2.07]}, "own_bonds_Å": {"Al1–C2": 1.98, "C2–C5": 1.53, "C9–C11": 1.5, "C11–C13": 1.45, "Al1–C15": 2.21, "C13–C15": 1.52, "C9–C17": 1.45, "C15–C17": 1.52}, "bader_charge_e": -0.33, "bader_charges_e": {"Al1": 1.82, "C2": -0.65, "C5": 0.03, "C9": -0.26, "C11": -0.26, "C13": -0.19, "C15": -0.69, "C17": -0.19}, "work_function_eV": {"clean": 5.0, "with_it": 4.21}, "d_band_centre_of_the_bonded_atoms_when_clean_eV": -0.72, "largest_move_of_a_slab_atom_Å": 0.15, "wavenumbers_cm-1": "43 80 89 115 138 146 206 216 227 229 292 304 351 387 528 561 570 601 724 733 832 834 838 891 906 911 928 941 949 969 991 1025 1030 1144 1158 1204 1212 1243 1288 1313 1359 1388 1436 1449 2872 2893 2908 2928 2963 2965 3024 3030 3036 3042", "poses_and_their_eV_above_it_on_the_structures_mesh": [["Al to 2 Al and 2 Co; C to 1 Al and 1 Co (×2); C to 1 Co (×2); C to 1 Al", 0.0], ["Al to 2 Al and 2 Co; C to 1 Co (×2); C to 1 Al and 1 Co (×2); C to 1 Al", 0.03]], "structure_Å": "Al1 0.00 0.00 1.77; C2 0.68 -0.45 3.58; H3 0.83 0.51 4.12; H4 -0.14 -0.97 4.11; C5 1.96 -1.29 3.63; H6 2.80 -0.79 3.12; H7 2.28 -1.50 4.66; H8 1.83 -2.26 3.12; C9 -4.08 1.96 1.81; H10 -5.05 1.98 2.31; C11 -3.21 3.18 1.81; H12 -3.56 4.09 2.31; C13 -1.84 2.75 1.88; H14 -1.10 3.38 2.39; C15 -1.79 1.26 2.14; H16 -1.53 1.07 3.20; C17 -3.21 0.80 1.88; H18 -3.56 -0.10 2.38; Al(s) 1.84 -1.31 -0.07; Al(s) -1.44 1.01 -0.07; Co(s) -0.62 -1.33 -0.20; Co(s) 1.04 1.02 -0.20; Al(s) -4.79 3.38 -0.09; Co(s) -3.92 1.04 -0.05; Co(s) -2.29 3.34 -0.05"}, "notes_on_the_results": {"doubts": ["It has a ring that lies on the slab, and holds its Al by only one carbon, so it's well on the way to splitting."]}, "run_times": ["a search for a fragment's poses with the learned potential PET-MAD (82 atoms): 1,313 s on 16 vCPUs (AMD EPYC).", "relaxations with a learned potential, and not DFT (82 atoms): 35 s on one shared H100.", "rev-vdW-DF2 relaxation of a slab, 3 runs (64 to 82 atoms): 17 to 95 s each on 16 vCPUs (AMD EPYC).", "rev-vdW-DF2 single point on a slab, with a search for lower electronic states, 3 runs (64 to 82 atoms): 11 to 454 s each on 16 vCPUs (AMD EPYC).", "r²SCAN+rVV10 single point on a slab, with a search for lower electronic states, 2 runs (64 to 82 atoms): 66 to 126 s each on 16 vCPUs (AMD EPYC).", "optB88-vdW single point on a slab, with a search for lower electronic states, 2 runs (64 to 82 atoms): 23 to 48 s each on 16 vCPUs (AMD EPYC).", "RPBE single point on a slab, with a search for lower electronic states, 2 runs (64 to 82 atoms): 18 to 41 s each on 16 vCPUs (AMD EPYC).", "rev-vdW-DF2 force constants of an adsorbate by finite differences in the DFT code, 3 runs (82 atoms): 455 to 734 s each on 16 vCPUs (AMD EPYC)."]}